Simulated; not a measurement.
{"formula": "Ba2MgTeO6", "space_group": "Fm-3m", "property": "effective masses", "method": {"name": "r²SCAN without spin–orbit coupling or phonons, as the bare bands' conductivity masses, averaged over each edge's carriers at 300 K", "program": "The DFT code and BoltzTraP2 26.3.1", "known_error": "In our tests against HSE06 with spin–orbit coupling, r²SCAN's mean masses were 8% off for the electrons of 12 semiconductors and 13% off for the holes of nine, which were mostly too light."}, "notes": ["The distance to the next band is the least at one k-point, among the states within 0.1 eV of the edge.", "The remaining notes are on the crystal's structure and ground state.", "The gap in r²SCAN is typically 20 to 30% too narrow, by our tests."], "values": {"electron_mass_mₑ": 0.38, "electron_density_of_states_mass_mₑ": 0.37, "effective_density_of_conduction_states_at_300_K_per_cm3": 5.8e+18, "conduction_bottom_at": "Γ", "distance_to_the_next_conduction_band_eV": 2.77, "hole_mass_mₑ": 2.1, "hole_density_of_states_mass_mₑ": 7.0, "effective_density_of_valence_states_at_300_K_per_cm3": 4.7e+20, "valence_top_at": "Γ", "distance_to_the_next_valence_band_eV": 0.0}, "structure": {"cell": {"a": 8.138}, "sites": [["Ba", "8c", 0.25, 0.25, 0.25], ["Mg", "4a", 0, 0, 0], ["Te", "4b", 0.5, 0.5, 0.5], ["O", "24e", 0.2617, 0, 0]], "relaxed_in": "r²SCAN", "starting_structure": "a calculated one from the Materials Cloud three-dimensional crystals database, as copied in the data set Massive Atomic Diversity"}, "ground_state": {"method": "r²SCAN", "program": "dft", "energy_above_hull_meV_per_atom": 0, "magnetic_order": "none"}, "notes_on_the_results": {"notes": ["Three bands meet at the valence top."]}, "run_times": {"this_property": ["r²SCAN single point with band energies, 4 runs (10 atoms, 4×4×4 k-mesh): from 3 s (bands at 20 k-points) to 10 s (bands at 149 k-points) on 4 vCPUs (AMD EPYC), summing to 25 s.", "r²SCAN single point with band energies, 2 runs (10 atoms, 4×4×4 k-mesh, bands at 320 k-points): 6 to 13 s each on 16 vCPUs.", "BoltzTraP2, band interpolation and Boltzmann transport (10 atoms, 4 bands, 265 irreducible k-points): 9 s on 4 vCPUs (AMD EPYC).", "Together these used 7.3 vCPU-minutes."]}}